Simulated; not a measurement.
{"series": "Exchange of hydroxide, oxide or water for C₆H₈O₇, to give M(IV) with 1 × citrate, at a net charge of 0", "what_changes": "the element M", "about": "These values are gathered from the members' own records, and the series may have further members that aren't given here. A pair of members is compared in the methods that have both. The methods disagree on it if two put it in opposite orders, each by more than any stated margin, and it's otherwise too close to tell if one is within that margin. Signs are counted likewise. A percentage is null where the mean size is within the margin. Agreement between methods doesn't show that they're right.", "quantities": [{"quantity": "log₁₀ K of exchange, with 12 outer waters", "methods_and_checks": ["Single points in def2-TZVPD and SMD water, with any CCSD(T) in a local approximation (DLPNO) and near its basis limit, on B3LYP-D4's structures and vibrations of the lowest forms that a learned potential proposed, at 25 °C. Any CCSD(T) has ωB97M-V's outer waters. All methods share their arrangements, which scatter by about 6 kJ/mol a solute, so small differences between members may be chance. We found too few measured constants of this sort to check it. As a rough guide, this is the check of our binding constants. Against 553 binding constants that were measured, or follow from measured constants, ωB97M-V's values with 12 outer waters were 2.5 powers of ten off on average (50% of their mean size), with a mean error of +1.8."], "agreement": {"margin": 0.5, "all methods": {"on_each_pair's_order": {"agree": 30, "disagree": 4, "too_close_to_tell": 2}}, "PBE0-D3(BJ) against ωB97M-V": {"on_each_pair's_order": {"agree": 30, "disagree": 2, "too_close_to_tell": 4}, "mean_difference": 0.411, "mean_absolute_difference_as_percent_of_the_mean_size": 19.3}, "r²SCAN-D4 against ωB97M-V": {"on_each_pair's_order": {"agree": 32, "disagree": 0, "too_close_to_tell": 4}, "mean_difference": -0.733, "mean_absolute_difference_as_percent_of_the_mean_size": 11.1}}}, {"quantity": "log₁₀ K of exchange, with no outer waters", "methods_and_checks": ["Single points in def2-TZVPD and SMD water, with any CCSD(T) in a local approximation (DLPNO) and near its basis limit, on B3LYP-D4's structures and vibrations of the lowest forms that a learned potential proposed, at 25 °C. Each species' form was chosen by ωB97M-V, allowing for outer waters, and so needn't be its lowest without them, or in another method. We found too few measured constants of this sort to check it. As a rough guide, this is the check of our binding constants. Against 553 binding constants that were measured, or follow from measured constants, ωB97M-V's values with no outer waters were 9.3 powers of ten off on average (185% of their mean size), with a mean error of +9.3."], "agreement": {"margin": 0.5, "all methods": {"on_each_pair's_order": {"agree": 33, "disagree": 0, "too_close_to_tell": 3}}, "PBE0-D3(BJ) against ωB97M-V": {"on_each_pair's_order": {"agree": 33, "disagree": 0, "too_close_to_tell": 3}, "mean_difference": 0.522, "mean_absolute_difference_as_percent_of_the_mean_size": 11.0}, "r²SCAN-D4 against ωB97M-V": {"on_each_pair's_order": {"agree": 34, "disagree": 0, "too_close_to_tell": 2}, "mean_difference": 0.3, "mean_absolute_difference_as_percent_of_the_mean_size": 4.0}, "LC-ωPBE-D3(BJ) against ωB97M-V": {"on_each_pair's_order": {"agree": 33, "disagree": 0, "too_close_to_tell": 3}, "mean_difference": 1.12, "mean_absolute_difference_as_percent_of_the_mean_size": 13.9}}}, {"quantity": "the product's shortest bond from the centre to that ligand, in Å", "methods_and_checks": ["B3LYP-D4 in C-PCM water, with no outer waters. Each species' form was chosen by ωB97M-V, allowing for outer waters, and so needn't be its lowest without them, or in another method."]}]}